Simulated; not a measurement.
{"material": "amorphous Hf₅₆Al₃₅Si₉ oxide", "nominal_atomic_percent": {"Al": 12.39, "Hf": 19.82, "O": 64.6, "Si": 3.19}, "how_its_cells_were_made": "The learned potential PET-MAD-S 1.6 cooled 6 melts of about 98 atoms (starting temperature 4100 to 4400 K) at 91 to 97 K/ps, with its pressure corrected to DFT's, to 45% of their starting temperature, and then to 300 K in a few ps. VASP, in r²SCAN+rVV10 without spin, then relaxed each glass's atoms and volume at 0 K. Springs kept the hot anions from pairing. So fast a quench leaves more disorder than a real glass has, and the composition may really crystallise or unmix.", "cell": "Number 5 of 6. One cell's values scatter about the glass's.", "atoms_in_the_cell": {"Al": 12, "Hf": 20, "O": 64, "Si": 3}, "structure": {"method": "A learned potential's quench, last relaxed in r²SCAN+rVV10 by our DFT code.", "cubic_cell_side_angstrom": 10.572, "positions_angstrom": {"Al": [[3.42, 1.73, 10.23], [1.53, 7.32, 4.75], [6.19, 5.39, 9.49], [8.35, 0.08, 7.6], [5.45, 0.07, 10.39], [8.01, 3.16, 3.53], [7.75, 1.35, 1.62], [0.42, 8.96, 6.5], [6.27, 4.92, 4.79], [0.89, 6.29, 2.2], [9.38, 1.86, 9.62], [6.19, 4.47, 1.69]], "Hf": [[10.07, 9.07, 1.58], [2.75, 9.42, 1.46], [3.8, 3.49, 6.87], [9.3, 5.2, 0.18], [3.96, 7.64, 9.68], [1.06, 10.29, 9.1], [4.41, 6.65, 6.52], [4.33, 6.91, 2.96], [0.71, 1.57, 1.99], [6.05, 9.72, 2.91], [9.6, 5.86, 5.5], [5.99, 1.38, 5.32], [1.35, 6.37, 8.23], [3.73, 9.81, 7.51], [7.24, 8.18, 6.14], [9.0, 10.44, 4.48], [3.14, 1.08, 4.35], [8.0, 6.93, 2.87], [2.69, 4.58, 0.57], [8.85, 7.77, 8.93]], "O": [[6.11, 6.73, 5.11], [1.98, 2.57, 6.95], [0.94, 10.47, 0.67], [4.03, 2.71, 5.07], [1.72, 10.03, 7.13], [0.69, 4.88, 1.05], [7.76, 1.16, 3.42], [4.14, 0.23, 5.86], [5.44, 5.1, 3.16], [5.1, 4.89, 0.37], [3.04, 7.8, 7.73], [0.97, 8.96, 4.82], [5.24, 4.78, 6.22], [6.75, 3.16, 4.77], [9.02, 3.55, 9.88], [7.68, 0.9, 6.2], [0.19, 8.46, 8.25], [9.16, 8.97, 10.46], [4.06, 7.74, 1.06], [7.71, 5.35, 1.54], [2.35, 8.86, 10.0], [8.49, 6.68, 7.04], [5.02, 0.87, 3.53], [5.28, 1.79, 9.87], [6.46, 3.9, 8.72], [9.27, 9.49, 6.28], [7.05, 2.96, 1.93], [3.26, 6.96, 4.74], [9.31, 1.4, 0.81], [0.52, 6.13, 3.92], [2.94, 0.64, 8.9], [9.71, 6.92, 1.75], [0.75, 4.46, 8.39], [6.66, 0.06, 1.09], [8.7, 7.5, 4.66], [5.0, 9.42, 9.23], [8.08, 5.06, 4.13], [10.27, 0.1, 2.9], [7.59, 1.4, 8.85], [2.25, 0.39, 2.71], [3.02, 3.29, 9.18], [2.61, 6.07, 9.82], [10.28, 3.98, 5.59], [0.69, 2.01, 9.39], [6.2, 7.69, 2.47], [5.25, 8.52, 6.68], [10.11, 1.34, 5.28], [2.77, 5.74, 2.21], [7.55, 9.09, 8.01], [7.69, 6.29, 9.76], [6.85, 9.67, 4.74], [5.4, 2.04, 7.3], [8.34, 9.07, 2.68], [10.29, 6.42, 9.52], [4.13, 9.02, 3.13], [9.75, 0.4, 8.58], [0.67, 6.92, 6.31], [1.49, 2.42, 3.91], [2.9, 5.31, 7.09], [5.19, 6.45, 8.54], [3.97, 0.3, 0.72], [9.76, 2.94, 3.21], [1.32, 8.05, 2.05], [2.45, 2.57, 0.98]], "Si": [[6.27, 2.34, 8.66], [0.05, 2.72, 4.66], [1.49, 3.05, 8.41]]}}, "density": {"method": "The volume that VASP's r²SCAN+rVV10 gave after the learned potential's quench.", "known_error": "It was 4% from the measured density (root mean square) in 45 oxide glasses and dense films.", "g_per_cm3": 7.03}, "thermal_conductivity": {"method": "Calculated by the harmonic theory of Allen and Feldman, in r²SCAN+rVV10 without spin, by our plane-wave PAW DFT code. That relaxed the cell's atoms again at its volume, to 0.003 eV/Å, and found its force constants by perturbation theory, at 500 eV and Γ. They were interpolated to 4×4×4 wavevectors, with the long-ranged forces of the Born charges. A mode's diffusivity sums its couplings to the others by the heat flux, and we gave that sum's delta function a Gaussian's standard deviation of 1.3 meV, which is four spacings of the lower half of the modes. The modes have Bose–Einstein statistics, and the structure is frozen at every temperature. Anharmonicity, the long free paths of sound waves, any electrons' heat and a film's interfaces are left out.", "known_error": "It usually reads low, and it failed its check on films. For about 55 bulk oxide glasses at room temperature, it gave a median 0.8 of the measured value, and 0.65 to 1.1 for eight in ten. About a quarter of those were measured as diffusivities, which we multiplied by our own heat capacities. For 19 oxide and nitride films the median was 0.8 too, but that range was 0.5 to 1.6, and it predicted the changes between one laboratory's films no better than assuming none. In–Zn and In–Ga–Zn oxides read 0.45 to 0.75, and no oxide of Hf or Zr could be checked. Other temperatures are nearly unchecked, and the cold values can be much lower still, as Si₃N₄'s was at 100 K.", "at_300_k_w_per_m_k": 0.791, "along_x_y_and_z_at_300_k_w_per_m_k": [0.825, 0.762, 0.785], "by_temperature_w_per_m_k": {"100 K": 0.338, "150 K": 0.493, "200 K": 0.621, "250 K": 0.718, "300 K": 0.791, "400 K": 0.885, "500 K": 0.939, "600 K": 0.973}}, "dielectric_response": {"method": "Perturbation theory in r²SCAN+rVV10 by our DFT code, on a shifted 2×2×2 mesh, with the ions' part from the harmonic modes at Γ. One soft mode can dominate that part in a cell.", "known_error": "These weren't themselves checked against measurements. In 356 oxide cells both constants were a median 2% above those of a method in VASP, whose static constant erred by about 25% against measured oxides. That one was 1.6 to 1.8 times too high for five of nine films with much La or Zr, and only 0.4 to 0.6 of the four highest measured constants, those of Nb₂O₅, SrTa₂O₆, LaLuO₃ and a bismuth borate.", "electronic_dielectric_constant": 3.69, "static_dielectric_constant": 14.3, "mean_born_charges_e": {"Al": 2.95, "Hf": 4.78, "O": -2.21, "Si": 3.41}}, "run_times": ["r²SCAN+rVV10 relaxation, perturbation theory with a field and Allen–Feldman sums in our DFT code (99 atoms): 595 s on 16 vCPUs (AMD EPYC)."]}